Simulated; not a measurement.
{"formula": "Ca9Bi3N2", "space_group": "P-3m1", "property": "electric field gradients and quadrupole couplings", "method": {"name": "r²SCAN+rVV10", "program": "dft", "known_error": "In our tests on 74 crystals, 83 quadrupole couplings of various elements lay typically 10% from the measured ones, and within 25% four times in five, though small ones can be far off."}, "notes": ["The gradients are for atoms at rest. Vzz is the tensor's principal value of largest size. A coupling is the size of eQVzz/h, for the isotope's tabulated quadrupole moment Q (Stone, IAEA, INDC(NDS)-0833, 2021, and for Bi arXiv:2503.19488). A site's number counts its element's sites in the structure's order. The gradients are calculated with harder PAW data than usual, which can change the gradients at elements other than Bi by about a tenth.", "Spin–orbit coupling is left out, which can move the gradients at and beside Bi. In our tests it moved some heavy elements' by next to nothing, and Bi's in Bi₂Se₃ by over half."], "caution": "Some of these results are doubtful; see the notes after them.", "values": {"sites": {"Ca1": {"Vzz_1e21_V_per_m2": -8.09, "asymmetry": 0.01, "isotope": "43Ca", "quadrupole_coupling_size_MHz": 7.99, "highest_NQR_line_MHz": 1.71}, "Ca2": {"Vzz_1e21_V_per_m2": -6.02, "asymmetry": 0.01, "isotope": "43Ca", "quadrupole_coupling_size_MHz": 5.94, "highest_NQR_line_MHz": 1.27}, "Bi1": {"Vzz_1e21_V_per_m2": 5.22, "asymmetry": 0.0, "Vzz_axis": "along c", "isotope": "209Bi", "quadrupole_coupling_size_MHz": 53.3, "highest_NQR_line_MHz": 8.88}, "Bi2": {"Vzz_1e21_V_per_m2": -2.52, "asymmetry": 0.0, "Vzz_axis": "along c", "isotope": "209Bi", "quadrupole_coupling_size_MHz": 25.7, "highest_NQR_line_MHz": 4.29}, "N": {"Vzz_1e21_V_per_m2": 0.04, "asymmetry": 0.0, "isotope": "14N", "quadrupole_coupling_size_MHz": 0.021, "highest_NQR_line_MHz": 0.016}}}, "structure": {"cell": {"a": 6.964, "c": 8.534}, "sites": [["Ca", "3e", 0.5, 0, 0], ["Ca", "6i", 0.1731, 0.8269, 0.3241], ["Bi", "1a", 0, 0, 0], ["Bi", "2d", "1/3", "2/3", 0.6644], ["N", "2d", "1/3", "2/3", 0.1666]], "relaxed_in": "r²SCAN+rVV10", "starting_structure": "a calculated one from the Alexandria database"}, "ground_state": {"method": "r²SCAN+rVV10", "program": "dft", "energy_above_hull_meV_per_atom": 33, "magnetic_order": "none"}, "notes_on_the_results": {"notes": ["At Bi2, a coarser mesh of k-points changes the gradient by 7%.", "By Löwdin's projections, Bi1's p orbital along the axis of Vzz holds 1.37 electrons, and the two across it 1.38 each on average; Bi2's p orbital along the axis of Vzz holds 1.38 electrons, and the two across it 1.38 each on average. These counts move charge from anions to cations, so they compare only between sites with like neighbours, and to about 0.03 electron. In our tests an imbalance of under 0.2 electron followed the gradient poorly.", "At Ca1, Ca2 and N, a coarser mesh of k-points may change the gradient by up to a quarter, or by 0.04 × 10²¹ V/m² where it is small."]}, "run_times": {"this_property": ["r²SCAN+rVV10 single point with electric field gradients, 2 runs (14 atoms, 800 eV cutoff): 24 s (288 k-points) and 29 s (486 k-points) on 16 vCPUs (AMD EPYC).", "r²SCAN+rVV10 single point (14 atoms, 288 k-points): 14 s on 16 vCPUs (AMD EPYC).", "Together these used 18 vCPU-minutes."]}}